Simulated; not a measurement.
{"step": "Si–O + H₂ → Si–H + H–O", "site": "one of the stack's own Si–O bonds", "place": "0.8 Å into the amorphous SiO₂ from interface 2, amorphous InGaZnO₄ over amorphous SiO₂", "stack": "amorphous SiO₂ on amorphous InGaZnO₄ (model 2)", "series": ["the reactions of one bond (at Si142–O61, one of the stack's own Si–O bonds) in a stack of amorphous SiO₂ on amorphous InGaZnO₄ (model 2), by the reagent", "the step X–Y + H₂ → X–H + H–Y (X and Y are the bond's own atoms), at the bonds of one interface in a stack of amorphous SiO₂ on amorphous InGaZnO₄ (model 2), at interface 2, amorphous InGaZnO₄ over amorphous SiO₂"], "model": "The clean cell has 245 atoms and is 11.0 × 11.0 Å in the plane. It repeats 14 Å of amorphous InGaZnO₄ and 13 Å of amorphous SiO₂, with no vacuum. The periodic stack has 14 Å of amorphous InGaZnO₄ and 13 Å of amorphous SiO₂, with two abrupt interfaces and no hydrogen. Both glasses were melted and quenched together, with walls to keep their cations from mixing, on the learned potential NEP89, and then annealed on the learned potential PET-MAD, while a restraint kept the layers from polarising along the normal. This one was chosen from 8 that r²SCAN relaxed, by their energies, gaps, built-in fields and odd coordinations. r²SCAN aged it by keeping whichever of 280 local disturbances lowered it, and relaxed its atoms and its period at a fixed area. It is one model of many possible local structures.", "method": "Plane-wave PAW DFT in our DFT code, with waves that fade out about a cutoff of 510 eV and end at 561, the one k-point (¼, ¼, ¼) and 0.01 eV of Gaussian smearing. A model of springs sketched routes for this step, with its possible partners and the sides from which they meet. A learned potential followed those, and proposed 3 routes. The meta-GGA r²SCAN took a single point at each one's top, and relaxed the ends of each, with all atoms free in a fixed lattice. It ran a climbing-image nudged elastic band of five inner images on 2 of them, and the one with about the lowest top is given, with a preference for the named bonds and for low ends. The screened hybrid HSE06 then relaxed that route's ends and band again. The values in the double range-separated hybrid HISS are single points on HSE06's structures. The values in r²SCAN+rVV10 and the GGA RPBE are single points on r²SCAN's structures. The periodic images of each stage's fitted dipole are removed by this study's own model of layered dielectrics. Every functional's start, top and end were solved with a search for lower electronic states. This is one step at one site of one model, and another mechanism can be lower. The energies have no vibrations, tunnelling or temperature.", "known_errors": "Against 10 measured activation energies of H₂'s reaction with dangling bonds and of the H's loss, with zero-point terms, HSE06 was 0.35 eV off on average (16% of their size). That missed our marks, but beat predicting no change between like cases. The others' mean misses were: HISS 0.36 eV (17%), r²SCAN 0.39 eV (18%). At the Si and Ge of a channel, its barriers counted from H₂ in the gas were on average 0.33 eV too low (21%), and its energies to free an H atom 0.48 eV too high (18%). Some of the measured barriers count from H₂ dissolved in the oxide, which could move that first error by 0.1 eV (6%) either way. Those are all in Si, SiGe, SiC or SiO₂, and no other material's, passivant's or step's energy was checked. In 162 cases drawn at random, a wider search from another seed found a top over 0.1 eV lower in r²SCAN for 11, by up to 1.05 eV (65% of its barrier). In 124 cases, VASP's r²SCAN barrier on the same structures differed by 0.01 eV on average (0.9%).", "notes": ["In HSE06 the program warned that an end may lie above its minimum, which would make the barrier from it too low.", "In HSE06 the path from the end has to climb at least 0.79 eV out of a well past the top, which is more than its barrier. So no rate is given that way.", "In HSE06 the path passes a well of at least 0.79 eV, so it is more than one step, and only one of its tops was climbed.", "In HSE06 the path dips at least 0.07 eV under its start on that side of the top, so the barrier from that dip is higher.", "In r²SCAN the path from the end has to climb at least 0.51 eV out of a well past the top, which is more than its barrier. So no rate is given that way.", "In r²SCAN the path passes a well of at least 0.51 eV, so it is more than one step, and only one of its tops was climbed.", "The two paths differ in whether In31–O227 changes, so some of the functionals' spread may come from that.", "In RPBE the top's final energy lies 0.07 eV under an end's, which stands for it."], "conventions": "The reaction energy is the end's less the start's. Each is this route's own local minimum, with the reactants or the products side by side, and their lowest form can lie well under it. Atoms keep their numbers in the clean stack, but for added ones and the site's own H, which follow those, and z runs across the layers. Each near atom is given in one periodic image, so a bond may cross the cell's edge. An IAO charge is an atom's charge in our DFT code's intrinsic atomic orbitals.", "bonds_in_HSE06": {"broken": ["Zn45–O189", "O61–Si142", "H246–H247"], "formed": ["In31–O227", "O61–H247", "Si142–H246"]}, "barrier_eV": {"HSE06": 1.53, "HISS": 1.86, "r²SCAN": 1.7, "r²SCAN+rVV10": 1.77, "RPBE": 0.94}, "reverse_barrier_eV": {"HSE06": 0.19, "HISS": 0.3, "r²SCAN": 0.24, "r²SCAN+rVV10": 0.29, "RPBE": 0.0}, "reaction_energy_eV": {"HSE06": 1.34, "HISS": 1.56, "r²SCAN": 1.45, "r²SCAN+rVV10": 1.49, "RPBE": 0.94}, "eV over the neutral site alone and H₂ in the gas": {"start": {"HSE06": 0.3, "HISS": 0.24, "r²SCAN": 0.19, "r²SCAN+rVV10": 0.08, "RPBE": 0.63}, "top": {"HSE06": 1.83, "HISS": 2.1, "r²SCAN": 1.89, "r²SCAN+rVV10": 1.85, "RPBE": 1.57}, "end": {"HSE06": 1.64, "HISS": 1.8, "r²SCAN": 1.64, "r²SCAN+rVV10": 1.57, "RPBE": 1.57}}, "agreement_of_the_functionals": {"spread_of_the_barrier": "0.92 eV, or 60% of HSE06's barrier", "all_give_the_reaction_energy_one_sign": true}, "paths": {"HSE06": {"distance_along_it_angstrom": [0.0, 2.4, 5.14, 7.2, 9.94, 11.83, 14.07], "uncorrected_energy_eV": [0.0, 0.72, 0.11, -0.07, 1.53, 1.31, 1.34], "lengths_angstrom": {"In31–O227": [2.89, 2.73, 2.86, 2.15, 2.13, 2.14, 2.43], "Zn45–O189": [2.13, 2.15, 3.35, 3.45, 3.15, 3.11, 2.91], "O61–Si142": [1.71, 3.43, 4.03, 4.12, 3.71, 3.35, 3.23], "O61–H247": [2.51, 2.56, 2.2, 2.12, 1.13, 0.99, 0.99], "Si142–H246": [3.37, 4.03, 3.54, 3.44, 1.69, 1.49, 1.49], "H246–H247": [0.75, 0.75, 0.75, 0.75, 1.04, 1.24, 1.23]}}, "r²SCAN": {"distance_along_it_angstrom": [0.0, 2.36, 5.05, 7.17, 9.43, 11.22, 12.97], "uncorrected_energy_eV": [0.0, 0.69, 0.2, 0.18, 1.7, 1.53, 1.45], "lengths_angstrom": {"Zn45–O189": [2.13, 2.16, 3.3, 3.38, 3.11, 2.99, 2.65], "O61–Si142": [1.72, 3.39, 4.0, 4.15, 3.59, 3.33, 3.24], "O61–H247": [2.52, 2.6, 2.2, 2.04, 1.04, 1.0, 1.0], "Si142–H246": [3.42, 4.09, 3.59, 3.06, 1.56, 1.49, 1.49], "H246–H247": [0.75, 0.75, 0.75, 0.75, 1.15, 1.21, 1.21]}}}, "hydrogen's_vibrations_in_r²SCAN": {"moving_atoms_with_all_others_held": ["H246", "H247"], "harmonic_modes_per_cm": {"start": [325, 387, 495, 531, 609, 4319], "top": [792, 928, 1057, 1204, 1921, 2330], "end": [650, 843, 1114, 1246, 2197, 2924], "H₂ in the gas": [4437]}, "note": "The top's unstable mode needs atoms that are held here, so it isn't among these, and the top's zero-point term keeps a mode too many.", "zero_point_energy_to_add_eV": {"barrier": {"H": 0.097, "D": 0.069}, "top_over_H₂_in_the_gas": {"H": 0.24, "D": 0.17}, "reverse_barrier": {"H": -0.046, "D": -0.033}, "reaction_energy": {"H": 0.143, "D": 0.101}}}, "rates": {"about": "Estimates as (kT/h) exp(−barrier/kT), with any zero-point term above, and with no entropy or tunnelling. They are for atoms that already lie as at that end, so the supply of a reactant isn't in them. A barrier under 0.15 eV has none, nor has a path with no top between its ends, or an end that is held or that lies over a dip. The isotope ratio is from the harmonic partition functions of the modes above. An error of 0.1 eV is a factor of 18 at 125 °C, and of 6 at 400 °C.", "forward at 125 °C": {"log10_per_second": {"HSE06": -7.7, "HISS": -11.9, "r²SCAN": -9.8, "r²SCAN+rVV10": -10.7, "RPBE": -0.2}, "spread_in_decades": 11.7, "rate_over_that_with_D_for_every_moving_H": 0.8}, "forward at 400 °C": {"log10_per_second": {"HSE06": 1.0, "HISS": -1.5, "r²SCAN": -0.3, "r²SCAN+rVV10": -0.8, "RPBE": 5.4}, "spread_in_decades": 6.9, "rate_over_that_with_D_for_every_moving_H": 1.1}}, "electrons_in_HSE06": {"gap of amorphous InGaZnO₄, eV": 2.62, "start": {"iao_charges": {"H246": 0.04, "H247": -0.04, "O61": -0.96, "Si142": 1.75}}, "top": {"iao_charges": {"H246": -0.29, "H247": 0.29, "O61": -0.95, "Si142": 1.65}, "localised orbitals over the valence edge of amorphous InGaZnO₄": [{"eV": 0.58, "spin": "both", "filling": 1.0, "largest_shares": {"H246": 0.35, "O64": 0.13, "O61": 0.12, "O83": 0.07}}]}, "end": {"iao_charges": {"H246": -0.24, "H247": 0.35, "O61": -0.91, "Si142": 1.59}}}, "ends_in_HSE06": {"start": [{"atom": "H246", "bonds_angstrom": {"H247": 0.748}}, {"atom": "H247", "bonds_angstrom": {"H246": 0.748}}, {"atom": "O61", "bonds_angstrom": {"Si148": 1.672, "Si142": 1.713, "Zn41": 2.205}, "bond_angles_degrees": [106.7, 112.7, 140.3]}, {"atom": "Si142", "bonds_angstrom": {"O83": 1.611, "O176": 1.614, "O64": 1.637, "O61": 1.713}, "bond_angles_degrees": [105.1, 107.0, 108.2, 108.2, 111.8, 116.1]}], "end": [{"atom": "H246", "bonds_angstrom": {"Si142": 1.49}}, {"atom": "H247", "bonds_angstrom": {"O61": 0.991}}, {"atom": "O61", "bonds_angstrom": {"H247": 0.991, "Si148": 1.658, "Zn41": 2.098}, "bond_angles_degrees": [100.1, 110.3, 127.8]}, {"atom": "Si142", "bonds_angstrom": {"H246": 1.49, "O83": 1.616, "O176": 1.621, "O64": 1.635}, "bond_angles_degrees": [94.8, 97.1, 113.2, 114.8, 115.0, 118.9]}]}, "near_atoms_in_HSE06_angstrom": {"start": {"H247": [2.39, -1.08, 0.4], "H246": [2.44, -1.65, -0.09], "O61": [0.37, 0.4, 0.5], "Si148": [1.46, 1.53, -0.06], "Zn41": [0.33, 0.57, 2.69], "Si142": [-0.79, -0.72, -0.1], "O123": [-1.53, 1.47, -1.54], "O189": [-0.36, -1.15, 3.11], "Zn43": [-2.29, 1.51, 1.58], "O176": [-2.21, -0.16, 0.43], "O199": [1.95, 1.32, -1.58], "O64": [-0.6, -0.78, -1.72], "O83": [-0.45, -2.17, 0.51], "Ga9": [0.55, -2.48, 2.06], "O223": [2.76, 1.2, 0.9], "Si163": [-1.52, 0.25, -2.58], "O125": [0.77, 2.97, 0.12], "O139": [-1.02, 2.07, 2.99], "O121": [2.23, -2.02, 2.77], "O67": [1.94, -3.15, -1.46], "O103": [1.52, -3.95, 1.04], "O211": [2.86, -0.93, -2.45], "Zn47": [3.85, -1.92, 1.85], "O206": [-2.69, -3.86, -0.91], "Si165": [2.43, -2.43, -2.81], "Si161": [4.35, 0.87, 0.61], "Zn42": [-3.99, -0.85, 1.17], "Si166": [2.01, -4.38, -0.43], "In22": [-2.01, -3.96, 1.02], "O137": [4.96, -0.58, 1.12], "Zn45": [-0.09, -1.18, 5.23], "In31": [-4.65, 3.69, 1.0], "O227": [-3.23, -5.15, 2.29]}, "top, those over 0.1 Å from the start": {"H247": [0.0, 0.0, 0.0], "H246": [-0.41, -0.88, -0.36], "O61": [0.44, 0.92, 0.49], "Si148": [1.77, 1.65, -0.11], "Zn41": [0.29, 0.64, 2.51], "Si142": [-1.79, -1.8, -0.69], "O123": [-1.76, 1.15, -1.68], "O189": [-0.7, -1.02, 2.46], "Zn43": [-2.36, 0.89, 1.29], "O176": [-2.79, -0.76, 0.11], "O199": [2.19, 1.22, -1.61], "O64": [-1.45, -1.36, -2.25], "O83": [-0.95, -2.87, 0.28], "Ga9": [0.24, -2.48, 1.84], "O223": [2.95, 1.15, 0.9], "Si163": [-1.92, 0.07, -2.84], "O125": [1.52, 3.23, -0.1], "O139": [-1.23, 2.02, 2.77], "O121": [1.92, -1.94, 2.75], "O67": [2.19, -3.03, -1.45], "O103": [1.49, -3.78, 0.97], "O211": [3.1, -0.94, -2.64], "Zn47": [3.46, -2.02, 1.71], "O206": [-2.98, -3.13, -1.04], "Si165": [2.46, -2.39, -2.9], "Si161": [4.49, 0.72, 0.61], "Zn42": [-4.28, -1.24, 1.24], "Si166": [1.99, -4.3, -0.48], "In22": [-2.24, -4.18, 1.18], "O137": [4.8, -0.79, 1.18], "Zn45": [-0.07, -1.16, 5.54], "In31": [-4.45, 3.61, 1.03], "O227": [-3.04, -5.91, 1.62]}, "end, those over 0.1 Å from the start": {"H247": [0.28, 0.53, 0.24], "H246": [0.27, -0.62, -0.19], "O61": [0.54, 1.35, 0.74], "Si148": [1.84, 2.08, 0.01], "Si142": [-1.08, -1.21, -0.39], "O123": [-1.57, 1.32, -1.57], "O189": [-0.46, -1.03, 2.63], "Zn43": [-2.21, 1.34, 1.52], "O176": [-2.3, -0.4, 0.3], "O199": [2.13, 1.55, -1.49], "O64": [-1.1, -1.13, -2.02], "O83": [-0.71, -2.62, 0.31], "Ga9": [0.44, -2.5, 1.94], "O223": [3.08, 1.55, 0.93], "Si163": [-1.77, 0.19, -2.7], "O125": [1.39, 3.61, -0.03], "O121": [2.15, -1.96, 2.74], "O67": [2.13, -2.84, -1.31], "O211": [2.77, -0.74, -2.53], "O206": [-2.88, -3.74, -1.0], "Si165": [2.38, -2.27, -2.79], "Si161": [4.55, 0.9, 0.59], "Zn42": [-4.03, -0.96, 1.17], "Si166": [1.96, -4.19, -0.46], "In22": [-2.13, -4.1, 0.9], "Zn45": [-0.04, -1.16, 5.5], "In31": [-4.47, 3.77, 1.05], "O227": [-3.32, -5.36, 2.11]}}, "other_routes_in_r²SCAN": ["Its top lies 0.03 eV under the given one's, and in it Si142–O206 also breaks and O61–Si142 doesn't change as named."], "run_times": ["r²SCAN relaxation in our DFT code (245 atoms): 64 s on 16 vCPUs (AMD EPYC).", "r²SCAN single point with a search for lower states in our DFT code, 4 runs (245 to 247 atoms): 119 to 278 s each on 16 vCPUs (AMD EPYC, Intel Xeon).", "sketches of the reaction's routes from a model of springs: 5 s on 2 vCPUs (AMD EPYC).", "searches for saddles and their ends with a learned potential, and not DFT (247 atoms): 67 s on one shared H100.", "r²SCAN single point in our DFT code, 3 runs (247 atoms): 40 to 45 s each on 16 vCPUs (AMD EPYC).", "r²SCAN relaxation of a reaction's end in our DFT code, 6 runs (247 atoms): 113 to 252 s each on 16 vCPUs (AMD EPYC, Intel Xeon).", "r²SCAN elastic band in our DFT code, 2 runs (247 atoms): 836 to 1,381 s each on 16 vCPUs (AMD EPYC).", "HSE06 relaxation in our DFT code (245 atoms): 499 s on 16 vCPUs (AMD EPYC).", "HSE06 single point with a search for lower states in our DFT code, 4 runs (245 to 247 atoms): 33 to 36 s each on one H200.", "HSE06 relaxation of a reaction's end in our DFT code, 2 runs (247 atoms): 16 to 22 s each on one H200.", "HSE06 elastic band in our DFT code (247 atoms): 136 s on one H200.", "HISS single point with a search for lower states in our DFT code, 4 runs (245 to 247 atoms): 49 to 61 s each on one H200.", "RPBE single point with a search for lower states in our DFT code, 4 runs (245 to 247 atoms): 85 to 132 s each on 16 vCPUs (AMD EPYC, Intel Xeon).", "r²SCAN+rVV10 single point with a search for lower states in our DFT code, 4 runs (245 to 247 atoms): 106 to 151 s each on 16 vCPUs (AMD EPYC, Intel Xeon).", "r²SCAN displacements of hydrogen in our DFT code, 3 runs (247 atoms): 265 to 286 s each on 16 vCPUs (AMD EPYC)."]}